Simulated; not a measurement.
{"formula": "RbTbSe2", "space_group": "R-3m", "property": "infrared spectrum", "method": {"name": "r²SCAN+rVV10, from the harmonic vibrations at Γ and the Born charges, with the response to a field in r²SCAN", "program": "our DFT code", "known_error": "In our tests of r²SCAN on 200 measured infrared and Raman lines of 41 crystals, half of the frequencies were within 1.6% and nine in ten within 7%, soft ones worst, but no intensity was compared with a measurement; none of those tests used our PAW files with 4f in the core."}, "notes": ["By symmetry, the optical modes are A1g + Eg, seen in Raman spectra alone; and 2A2u + 2Eu, seen in infrared spectra alone.", "Only a few kinds of bond are examined in naming a mode's motion, so it may also stretch others.", "The lines are at their harmonic, transverse frequencies. Stability away from Γ wasn't calculated. Intensities are areas, averaged over directions and for a mole of the formula as it's written. A relative one has the largest as 100, and is null where symmetry forbids the line. Brackets give the direction of the field that is absorbed. Only the main shares of the kinetic energy are given.", "The remaining notes are on the crystal's structure and ground state.", "Tb is calculated as trivalent, with its 4f electrons held in the core, so their moment and levels are left out. Its PAW file is pslibrary's, regenerated with an added f projector that was set by agreement with VASP.", "The gap in r²SCAN+rVV10 is usually too narrow, but the 4f levels that are left out, above all Pr's and Tb's, can really lie inside a wide gap, and make the real one narrower still."], "structure": {"cell": {"a": 4.207, "c": 23.691}, "sites": [["Rb", "3a", 0, 0, 0], ["Tb", "3b", 0, 0, 0.5], ["Se", "6c", 0, 0, 0.2327]], "relaxed_in": "r²SCAN+rVV10", "starting_structure": "a measured one from the Crystallography Open Database"}, "values": {"infrared_active_lines": 4, "strongest_line_cm-1": 125, "its_intensity_km_per_mol": 607, "total_intensity_km_per_mol": 749, "highest_polar_longitudinal_frequency_cm-1": 202, "lines": [{"frequency_cm-1": 72, "symmetry": "Eu (⊥ c)", "relative_intensity": 0, "raman_active": false, "kinetic_energy": "Rb 75%, Tb 23%"}, {"frequency_cm-1": 113, "symmetry": "A2u (∥ c)", "relative_intensity": 10, "raman_active": false, "kinetic_energy": "Rb 78%, Se 16%"}, {"frequency_cm-1": 125, "symmetry": "Eu (⊥ c)", "relative_intensity": 100, "raman_active": false, "kinetic_energy": "Se 58%, Tb 38%", "motion": "stretches Tb–Se"}, {"frequency_cm-1": 131, "symmetry": "Eg", "relative_intensity": null, "raman_active": true, "kinetic_energy": "Se 100%"}, {"frequency_cm-1": 167, "symmetry": "A1g", "relative_intensity": null, "raman_active": true, "kinetic_energy": "Se 100%"}, {"frequency_cm-1": 176, "symmetry": "A2u (∥ c)", "relative_intensity": 13, "raman_active": false, "kinetic_energy": "Tb 54%, Se 45%", "motion": "stretches Tb–Se"}]}, "ground_state": {"method": "r²SCAN+rVV10", "program": "our DFT code", "energy_above_hull_meV_per_atom": 0, "magnetic_order_without_4f_moments": "none"}, "notes_on_the_results": {"notes": ["The Born charges, as means over directions and each element's atoms, are 1.28 for Rb, 3.50 for Tb and −2.39 for Se. A line's dipole needn't follow from the mean Born charges, since their principal values run from 1.01 to 1.84 for Rb, from 1.82 to 4.34 for Tb and from −2.67 to −1.83 for Se."]}, "run_times": {"this_property": ["Our DFT code, r²SCAN+rVV10 finite-difference Γ-point phonons with their ground state (4 atoms, 196 k-points): 79 s on 16 vCPUs (AMD EPYC).", "Our DFT code, r²SCAN DFPT permittivity and Born charges with their ground state (4 atoms, 196 k-points, 256-point k-mesh for the field's response in a reduced basis, 672-point k-mesh for the sum of the electric susceptibility): 2.4 min on 4 vCPUs (AMD EPYC).", "Together these used 31 vCPU-minutes."]}}